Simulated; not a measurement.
{"subject": "A step of wet etching: the Hf–O bond of Hf(OH)₃–OHf(OH)₃, attacked in water by H₃O⁺ (hydrolysis), with 6 further water molecules", "context": "The cluster is a free molecule that stands for one site of HfO₂, with no lattice to hold it. A metal starts with at most four neighbours here, fewer than it has in many solids, and so may react far more easily than its film. Its levels include its uptake of water, which is taken to be fast, so they aren't like for like with a nonmetal's. It can take up only the case's own few waters, which it shares with any second metal, so it may still have too few. The etchant is met in acid baths. Clusters and etchants are crossed systematically, so this needn't be a workable etch, and one step's rate isn't a film's etch rate.", "cluster_smiles": "[OH][Hf]([OH])([OH])[O:2][Hf:1]([OH])([OH])[OH]", "etchant_smiles": "[OH3+:3]", "numbered_atoms": "1 is the centre, 2 leaves it, and 3 or an atom like it attacks. Protons on N, O, S and halogens are free to move, so the names are of the starting forms.", "total_charge": 1, "method": {"search": "A learned potential (OrbMol-v2), with a correction for the solvent that we fitted to DFT, searched at random for the complexes, intermediates and saddles, with protons passing directly or by way of the other molecules. It kept only paths on which the named etchant breaks the named bond, though a water may bind the centre too, and which leave the cluster's other bonds whole. So an attack by another of the molecules, on another bond or on a capping group may be faster. It also left out structures with a further bridge to a metal, which can be much lower. Most of that search ran on a quicker network that we taught to copy the potential, which then refined the lowest. A second search tried more of the waters on each metal, and other ways of sharing them and their protons, at the minima and saddles of the likelier paths, and a third did so again at those that then seemed to decide the barrier. DFT converged those that seemed clearly lower, and ωB97M-V chose among them. B3LYP-D4 binds each of a metal's ligands about 10 kJ/mol more weakly than ωB97M-V. That, and its liking for H₃O⁺, were then allowed for in choosing those forms, the paths and the side wells. All structures are closed shells, so no path by way of radicals, or of the solid's own electrons and holes, was searched.", "structures_and_vibrations": "B3LYP-D4 in PySCF, in a C-PCM continuum of water with SMD's radii (but at least 2 Å for metals), then converged the lowest candidates, followed each saddle downhill to both its ends by relaxations in short steps, and gave the vibrations, by differences of its forces. Its basis is def2-SVP on H to F, and def2-TZVP on heavier atoms without the main groups' f functions, with diffuse functions on N, chalcogens and halogens. Every structure, vibration and energy here is from DFT or beyond. ", "energies": "Final energies are single points by PySCF, in the def2-TZVPD basis with density fitting, in SMD's continuum of water at 25 °C, with SMD18's radii for Br and I and at least 2 Å for each metal. Elements past Kr have def2's scalar-relativistic core potentials, and there is no other relativity, no spin–orbit coupling and no counterpoise correction. The second continuum is C-PCM, with 1.2 times the van der Waals radii (1.32 Å for H, and at least 2.4 Å for metals) and no surface tensions. The values in a vacuum are on the same structures. There most ions with two or more negative charges don't bind their last electrons, which only the basis holds in. CCSD(T) is a composite estimate of its basis limit in a vacuum, with ωB97M-V's solvation energy added: Hartree–Fock in quadruple zeta, MP2's correlation extrapolated from triple and quadruple zeta (both by PySCF), and Psi4's DLPNO-CCSD(T) less its local MP2 in triple zeta, with its normal cut-offs, but for a tight one on pairs and looser ones on triples. The bases are jun-cc-pV(n+d)Z for H, B to F and Al to Cl, cc-pwCVnZ for the d block, and aug-cc-pwCVnZ less its highest diffuse shell for the heavier p block, with core potentials from Cu on. The d block's outer cores and the heavier p block's d shells are correlated, and other cores are frozen. On 14 small reactions of ours, the local approximation was 0.014 eV (0.6% of their mean size) from canonical CCSD(T) on average, and at most 0.04 eV (3%), and bound every complex a little too weakly.", "charges_and_bond_orders": "Charges, Wiberg's bond orders (both in intrinsic atomic orbitals) and frontier levels are ωB97M-V's in SMD. Atoms are numbered by their lines in that point's own structure, and angles are in degrees.", "free_energies": "A free energy adds to each method's energy the zero-point and thermal terms of a rigid rotor and harmonic oscillator, with Grimme's free-rotor entropy for soft modes, at 1 mol/L. Each state is the lowest arrangement that was found for it, with no symmetry number or entropy of conformers, so values are for one bond. Changes of conformer and of hydrogen bonds, the moves of protons away from an intermediate's centre or within the reactants' and products' complexes, and a metal's uptake of water are all taken to be fast.", "barriers_and_rates": "The barrier is the largest rise in free energy along the path, from the separate reactants, their complex, or any intermediate that is reached before that rise's top. B3LYP-D4, with estimated thermal terms, judges which minima off the path are so reached. But where such a minimum seemed deep enough to raise the barrier, and its way in lay within about 30 kJ/mol of that top, ωB97M-V at 25 °C settles it for all methods. Every method's barrier is along the path that is lowest by ωB97M-V, which needn't be its own lowest. Rates are Eyring's, with no tunnelling or recrossing. The continuum is that of pure water at 25 °C at every temperature, which is a rough stand-in for a hot or concentrated bath, and its own entropy is counted in the energy. Bringing molecules together costs a gas's entropy here, so a barrier from the separate reactants probably grows too fast with temperature, by roughly 15 kJ/mol in 100 K, and these rates give no reliable activation energy."}, "known_errors": "These calculations missed their check against measurements, in every method. On 31 measured rates of molecules in water, ωB97M-V's barriers are 13 kJ/mol (17%) off on average, which is over a hundredfold in rate. It orders 49 of 53 clearly different pairs of molecules' rates rightly, but its differences are about as far off as the measured ones are large. Against 19 etch rates of Si, Ge and their compounds, each taken as one site's barrier, it's 27 kJ/mol (30%) off, and orders only 16 of 21 clear pairs rightly, so it doesn't predict selectivities. Its 22 activation energies are 30 kJ/mol (51%) too low on average. No molecule tested an oxidation, fluoride's attack on Si, or any bond of Si or Ge but Si–O, and nothing tested HfO₂, ZrO₂, a low-k film or any III–V compound but AlN. For metals, ωB97M-V's barriers are 15 kJ/mol (29%) too low on average for eight exchanges on dissolved Al and Ga. Against nine etch rates of metals' oxides they are 44 (54%) too low, and order only 8 of 14 clear pairs rightly. Water's own path also runs in such a bath, so a barrier above water's doesn't mean that this etchant slows the step. In our own tests, three new searches in place of the one, with an earlier and less thorough way of following them up, moved 102 barriers by 4 kJ/mol (6%) on average, 13 of them by over 10, and by at most 26. Converging and vibrating the structures again in a triple-zeta basis on every atom moved 21 smaller cases' barriers by 1.2 kJ/mol (1.4%) on average, and by at most 4. The forces leave out the grid's response. Adding it, on a finer grid, moved 34 structures' free energies by 0.3 kJ/mol on average (0.4% of a typical barrier), and by at most 3.", "separate_reactants": {"about": "The zero of every level is the cluster alone at 1 mol/L, and the etchant together with its waters at 1 mol/L, each in the continuum. Its metal has taken up no more water there, so the other levels include any that it then binds. The etchant's waters are arranged as in a further search, for forms with fewer hydrogen bonds, whose softer vibrations lower the free energy. ", "cluster": {"centre": "Hf6", "centre's_charge": 1.86, "centre's_neighbours": [{"atoms": "Hf6–O5", "group": "O(Hf), which leaves", "length_ang": 1.968, "bond_order": 0.92, "charge": -0.86, "hydrogen_bonds_accepted": 0}, {"atoms": "Hf6–O7", "group": "OH", "length_ang": 1.984, "bond_order": 0.88, "charge": -0.87, "hydrogen_bonds_accepted": 0, "angle_from_the_leaving_atom": 113}, {"atoms": "Hf6–O8", "group": "OH", "length_ang": 2.009, "bond_order": 0.8, "charge": -0.87, "hydrogen_bonds_accepted": 1, "angle_from_the_leaving_atom": 103}, {"atoms": "Hf6–O9", "group": "OH", "length_ang": 1.998, "bond_order": 0.85, "charge": -0.88, "hydrogen_bonds_accepted": 0, "angle_from_the_leaving_atom": 109}], "highest_filled_eV": -10.87, "lowest_empty_eV": 0.514}, "etchant_with_its_waters": {"molecules": "H₃O⁺ + 6 H₂O", "highest_filled_eV": -11.662, "imaginary_modes_counted_as_real_per_cm": ["61i", "9i"]}}, "mechanism": "hydrolysis, in which the metal's uptake of water isn't counted as a step of its own", "lowest_path_found": [{"point": "the reactants' complex", "molecules": "Hf₂H₁₅O₁₁⁺ + 3 H₂O", "free_energy_at_25_C_kJ_per_mol": {"ωB97M-V": -157.0, "PBE0-D3(BJ)": -124.4, "r²SCAN-D4": -145.3, "LC-ωPBE-D3(BJ)": -150.4, "ωB97M-V in C-PCM": -205.8}, "energy_without_thermal_terms_by_ωB97M-V_kJ_per_mol": -262.1, "centre": "Hf6", "centre's_charge": 1.73, "centre's_neighbours": [{"atoms": "Hf6–O5", "group": "OH(Hf), which leaves", "length_ang": 2.153, "bond_order": 0.47, "charge": -0.8, "hydrogen_bonds_accepted": 0}, {"atoms": "Hf6–O7", "group": "OH", "length_ang": 2.044, "bond_order": 0.72, "charge": -0.84, "hydrogen_bonds_accepted": 1, "angle_from_the_leaving_atom": 93}, {"atoms": "Hf6–O8", "group": "OH₂", "length_ang": 2.287, "bond_order": 0.34, "charge": -0.72, "hydrogen_bonds_accepted": 0, "angle_from_the_leaving_atom": 84}, {"atoms": "Hf6–O9", "group": "OH", "length_ang": 2.045, "bond_order": 0.74, "charge": -0.84, "hydrogen_bonds_accepted": 1, "angle_from_the_leaving_atom": 84}, {"atoms": "Hf6–O11", "group": "OH", "length_ang": 1.968, "bond_order": 0.96, "charge": -0.81, "hydrogen_bonds_accepted": 0, "angle_from_the_leaving_atom": 164}, {"atoms": "Hf6–O15", "group": "OH₂", "length_ang": 2.263, "bond_order": 0.36, "charge": -0.71, "hydrogen_bonds_accepted": 0, "angle_from_the_leaving_atom": 78}]}, {"point": "saddle 1", "what": "Between the two ends of its descents, Hf6–O5 breaks.", "unstable_mode_per_cm": "76i", "that_mode_mostly_changes": ["O5–Hf6"], "free_energy_at_25_C_kJ_per_mol": {"ωB97M-V": -94.7, "PBE0-D3(BJ)": -60.6, "r²SCAN-D4": -87.3, "LC-ωPBE-D3(BJ)": -86.5, "ωB97M-V in C-PCM": -125.1}, "energy_without_thermal_terms_by_ωB97M-V_kJ_per_mol": -203.0, "centre": "Hf6", "centre's_charge": 1.75, "centre's_neighbours": [{"atoms": "Hf6–O5", "group": "OH(Hf), which leaves", "length_ang": 2.996, "bond_order": 0.09, "charge": -0.83, "hydrogen_bonds_accepted": 1}, {"atoms": "Hf6–O7", "group": "OH", "length_ang": 2.002, "bond_order": 0.86, "charge": -0.86, "hydrogen_bonds_accepted": 0, "angle_from_the_leaving_atom": 85}, {"atoms": "Hf6–O8", "group": "OH₂", "length_ang": 2.322, "bond_order": 0.32, "charge": -0.69, "hydrogen_bonds_accepted": 0, "angle_from_the_leaving_atom": 125}, {"atoms": "Hf6–O9", "group": "OH", "length_ang": 1.993, "bond_order": 0.92, "charge": -0.83, "hydrogen_bonds_accepted": 0, "angle_from_the_leaving_atom": 155}, {"atoms": "Hf6–O11", "group": "OH₂", "length_ang": 2.258, "bond_order": 0.37, "charge": -0.74, "hydrogen_bonds_accepted": 0, "angle_from_the_leaving_atom": 55}, {"atoms": "Hf6–O15", "group": "OH₂", "length_ang": 2.242, "bond_order": 0.37, "charge": -0.71, "hydrogen_bonds_accepted": 0, "angle_from_the_leaving_atom": 80}, {"atoms": "Hf6–O16", "group": "OH", "length_ang": 2.082, "bond_order": 0.64, "charge": -0.81, "hydrogen_bonds_accepted": 2, "angle_from_the_leaving_atom": 68}]}, {"point": "the products' complex", "molecules": "HfH₈O₆ + HfH₉O₆⁺ + 2 H₂O", "free_energy_at_25_C_kJ_per_mol": {"ωB97M-V": -125.8, "PBE0-D3(BJ)": -92.8, "r²SCAN-D4": -115.9, "LC-ωPBE-D3(BJ)": -118.5, "ωB97M-V in C-PCM": -163.0}, "energy_without_thermal_terms_by_ωB97M-V_kJ_per_mol": -220.8, "centre": "Hf6", "centre's_charge": 1.75, "centre's_neighbours": [{"atoms": "Hf6–O5", "group": "OH(Hf), which leaves", "length_ang": 6.599, "bond_order": 0, "charge": -0.86, "hydrogen_bonds_accepted": 0}, {"atoms": "Hf6–O7", "group": "OH₂", "length_ang": 2.31, "bond_order": 0.33, "charge": -0.71, "hydrogen_bonds_accepted": 0}, {"atoms": "Hf6–O8", "group": "OH", "length_ang": 1.992, "bond_order": 0.89, "charge": -0.85, "hydrogen_bonds_accepted": 0}, {"atoms": "Hf6–O9", "group": "OH", "length_ang": 2.043, "bond_order": 0.72, "charge": -0.83, "hydrogen_bonds_accepted": 1}, {"atoms": "Hf6–O11", "group": "OH₂", "length_ang": 2.26, "bond_order": 0.35, "charge": -0.71, "hydrogen_bonds_accepted": 0}, {"atoms": "Hf6–O14", "group": "OH₂", "length_ang": 2.234, "bond_order": 0.39, "charge": -0.73, "hydrogen_bonds_accepted": 0}, {"atoms": "Hf6–O15", "group": "OH", "length_ang": 1.989, "bond_order": 0.9, "charge": -0.84, "hydrogen_bonds_accepted": 0}]}], "barrier": {"at_25_C_kJ_per_mol": {"ωB97M-V": 62.3, "PBE0-D3(BJ)": 63.7, "r²SCAN-D4": 58.0, "LC-ωPBE-D3(BJ)": 63.9, "ωB97M-V in C-PCM": 80.7}, "range_over_the_methods_kJ_per_mol": 22.7, "that_range_as_percent_of_ωB97M-V's_barrier": 36, "by_ωB97M-V_it_runs": "from the reactants' complex to saddle 1", "its_parts_by_ωB97M-V_kJ_per_mol": {"energy_in_a_vacuum": 146.7, "the_continuum": -87.5, "zero_point_energy": 1.2, "thermal_enthalpy": -1.6, "minus_T_times_entropy": 3.6}, "the_same_rise_by_the_structures'_B3LYP-D4_kJ_per_mol": 72.3}, "rates": [{"celsius": 25, "barrier_by_ωB97M-V_kJ_per_mol": 62.3, "log10_of_the_rate_per_second_with_1_mol_per_L_of_etchant": {"ωB97M-V": 1.9, "PBE0-D3(BJ)": 1.6, "r²SCAN-D4": 2.6, "LC-ωPBE-D3(BJ)": 1.6, "ωB97M-V in C-PCM": -1.4}}, {"celsius": 80, "barrier_by_ωB97M-V_kJ_per_mol": 62.8, "log10_of_the_rate_per_second_with_1_mol_per_L_of_etchant": {"ωB97M-V": 3.6, "PBE0-D3(BJ)": 3.4, "r²SCAN-D4": 4.2, "LC-ωPBE-D3(BJ)": 3.3, "ωB97M-V in C-PCM": 0.8}}, {"celsius": 160, "barrier_by_ωB97M-V_kJ_per_mol": 63.6, "log10_of_the_rate_per_second_with_1_mol_per_L_of_etchant": {"ωB97M-V": 5.3, "PBE0-D3(BJ)": 5.1, "r²SCAN-D4": 5.8, "LC-ωPBE-D3(BJ)": 5.1, "ωB97M-V in C-PCM": 3.1}}], "net_reaction": {"about": "That bond's reaction with the neutral reagent, between separate molecules in the continuum with no explicit water, each at 1 mol/L but for water, which is pure. Against eight measured equilibria, ωB97M-V's net reactions are 28 kJ/mol (109%) too favourable for the four in which HF replaces a borate's OH, and 6 (47%) off on average for the rest.", "smiles": "O + [OH][Hf]([OH])([OH])[O][Hf]([OH])([OH])[OH] >> [OH][Hf]([OH])([OH])[OH] + [OH][Hf]([OH])([OH])[OH]", "free_energy_at_25_C_kJ_per_mol": {"ωB97M-V": 4.7, "PBE0-D3(BJ)": 6.4, "r²SCAN-D4": 6.4, "LC-ωPBE-D3(BJ)": 4.1, "CCSD(T)": 12.6, "ωB97M-V in C-PCM": 1.8}, "energy_without_thermal_terms_by_ωB97M-V_kJ_per_mol": 36.6}, "starts_in_the_search": 12204, "series": ["M(OH)₃–OM(OH)₃, in which what changes is the element M", "Hf(OH)₃ bound to a metal through O, in which what changes is the group that leaves", "Hf(OH)₃–OHf(OH)₃ with each etchant"], "structures_ang": {"the separate cluster": ["O -1.800 1.002 2.934", "Hf -0.548 -0.175 1.911", "O -1.511 -1.560 0.855", "O 0.728 -0.978 3.224", "O 0.408 0.819 0.498", "Hf 0.603 0.547 -1.441", "O 2.437 0.015 -1.981", "O -0.698 -0.933 -1.832", "O 0.066 2.229 -2.377", "H -2.575 1.449 2.565", "H -1.360 -1.530 -0.115", "H 1.362 -1.684 3.034", "H 3.184 -0.222 -1.414", "H -0.691 -1.492 -2.621", "H 0.396 2.512 -3.241"], "the reactants' complex": ["O 1.118 -1.231 -1.683", "Hf 0.214 0.832 -1.790", "O 0.355 0.934 -3.750", "O 2.076 1.438 -1.176", "O -0.402 0.400 0.232", "Hf 0.619 -0.383 1.959", "O 1.821 -1.591 0.829", "O 2.201 1.175 1.411", "O -0.982 -1.652 2.053", "O -2.180 -2.221 -0.272", "O 1.345 -0.656 3.768", "O -1.711 -0.331 -2.104", "O -0.711 2.623 -1.433", "O -0.477 -3.361 -2.109", "O -0.396 1.463 2.788", "O -0.661 3.482 1.123", "H 2.101 2.047 1.825", "H 0.148 0.844 -4.684", "H 2.877 1.082 -1.587", "H 2.783 -1.575 0.932", "H 2.218 1.332 0.407", "H -1.088 -2.289 2.774", "H -0.524 2.251 2.170", "H -1.770 -2.033 0.623", "H -3.086 -2.520 -0.103", "H 0.552 -2.017 -1.917", "H 1.503 -0.529 4.708", "H -1.952 -1.015 -1.416", "H -1.858 -0.737 -2.972", "H -1.320 0.652 0.407", "H -0.818 3.293 -2.122", "H -1.450 4.024 1.272", "H -0.711 3.192 0.168", "H -0.092 1.808 3.641", "H 1.453 -1.417 -0.752", "H -1.129 -3.129 -1.406", "H -0.063 -4.187 -1.814"], "saddle 1": ["O 0.204 -1.771 -1.496", "Hf 0.335 0.405 -2.276", "O -1.756 -0.132 -3.038", "O 2.069 0.508 -1.124", "O -0.812 0.883 -0.600", "Hf -0.363 -0.351 2.094", "O -2.128 0.470 2.562", "O 0.828 0.618 3.836", "O -0.275 -1.852 3.402", "O 1.020 -0.491 -3.945", "O 0.202 1.763 1.538", "O 2.661 2.446 0.713", "O 0.326 2.267 -3.043", "O -3.134 -1.312 -1.102", "O 1.644 -0.688 1.155", "O -1.149 -1.722 0.739", "H 0.748 0.296 4.748", "H -1.789 -0.684 -3.834", "H 2.889 0.170 -1.516", "H -2.397 1.383 2.390", "H 0.861 1.587 3.887", "H 0.071 -1.880 4.304", "H 1.842 -0.249 0.260", "H 0.897 -1.366 -4.333", "H -2.339 -0.577 -2.349", "H -0.198 -2.413 -2.100", "H -0.198 1.720 0.614", "H 2.554 1.794 -0.026", "H 3.412 2.119 1.231", "H -1.777 0.831 -0.573", "H 0.614 2.503 -3.936", "H -2.473 -1.433 -0.371", "H -3.855 -0.790 -0.719", "H 1.894 -1.622 1.066", "H 1.154 2.018 1.391", "H -1.271 -2.620 1.084", "H -0.309 -1.827 -0.629"], "the products' complex": ["O -1.549 1.115 -0.671", "Hf -0.375 2.058 1.042", "O 1.450 1.587 0.159", "O -0.713 0.084 1.735", "O 0.399 2.822 2.722", "Hf 0.419 -2.160 -1.605", "O 2.714 -2.345 -1.413", "O 0.486 -2.270 -3.593", "O -1.463 -1.419 -1.320", "O -3.406 -0.155 1.803", "O 1.147 -0.037 -1.867", "O -2.496 2.376 1.912", "O -0.728 3.766 0.033", "O 0.729 -1.698 0.559", "O 0.165 -4.104 -1.264", "O 3.180 -0.508 0.575", "H -1.574 1.603 -1.507", "H 1.979 2.335 -0.160", "H -0.498 -0.044 2.672", "H 3.053 -3.221 -1.164", "H 0.746 -1.682 -4.312", "H -2.135 -1.913 -0.829", "H 3.853 -0.385 1.260", "H -2.422 -0.257 1.711", "H -3.767 -0.391 0.934", "H -1.522 0.131 -0.906", "H 1.240 0.621 -1.105", "H -3.028 3.080 1.510", "H -3.040 1.543 1.882", "H 0.007 3.402 3.387", "H -1.379 4.022 -0.633", "H 1.639 -1.413 0.805", "H 0.113 -1.016 1.001", "H 0.159 -4.619 -0.447", "H 0.848 0.456 -2.646", "H 3.097 -1.703 -0.765", "H 2.673 0.340 0.507"]}, "run_times": ["search by a learned potential (OrbMol-v2) plus a model of solvation (37 atoms): 802 s on 32 vCPUs (AMD EPYC).", "convergence of saddles, with the descents to their ends, by B3LYP-D4 in C-PCM water, in PySCF, 2 runs (37 atoms): 1,281 to 1,725 s each on 16 vCPUs (AMD EPYC, Intel Xeon).", "relaxation of the lowest candidates by B3LYP-D4 in C-PCM water, in PySCF, 5 runs (37 atoms): 776 to 1,309 s each on 16 vCPUs (AMD EPYC, Intel Xeon).", "search by a learned potential (OrbMol-v2) plus a model of solvation, 5 runs (15 to 37 atoms): 150 to 1,086 s each on 16 vCPUs (AMD EPYC, Intel Xeon).", "vibrations by B3LYP-D4 in C-PCM water, in PySCF, 6 runs (37 atoms): 1,027 to 2,170 s each on 32 vCPUs (AMD EPYC, Intel Xeon).", "def2-TZVPD single points in PySCF, in four functionals in SMD water, and in ωB97M-V also in C-PCM and a vacuum, 6 runs (37 atoms): 1,800 to 2,529 s each on 8 vCPUs (AMD EPYC, Intel Xeon).", "relaxation of the lowest candidates by B3LYP-D4 in C-PCM water, in PySCF (15 atoms): 427 s on 8 vCPUs (AMD EPYC).", "vibrations by B3LYP-D4 in C-PCM water, in PySCF, 2 runs (15 to 22 atoms): 265 to 311 s each on 16 vCPUs (AMD EPYC).", "relaxation of the lowest candidates by B3LYP-D4 in C-PCM water, in PySCF, 3 runs (3 to 22 atoms): 17 to 239 s each on 4 vCPUs (AMD EPYC).", "search by a learned potential (OrbMol-v2) plus a model of solvation, 2 runs (3 to 9 atoms): 10 to 290 s each on 4 vCPUs (AMD EPYC).", "vibrations by B3LYP-D4 in C-PCM water, in PySCF, 2 runs (3 to 9 atoms): 7 to 174 s each on 4 vCPUs (AMD EPYC).", "def2-TZVPD single points in PySCF, in four functionals in SMD water, and in ωB97M-V also in C-PCM and a vacuum, 4 runs (3 to 22 atoms): 18 to 422 s each on 4 vCPUs (AMD EPYC, Intel Xeon)."]}